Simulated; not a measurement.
{"formula": "MoCuAl2", "space_group": "P4/mmm", "property": "relaxed structure and formation energy", "method": {"name": "r²SCAN", "program": "dft", "known_error": "On alloys and other crystals with few anions or none in our tests, it missed measured formation enthalpies by 0.05 eV per atom and volumes by 1.5% on average. Its competing phases and elements may have used any of our builds. Put on one zero, their energies agreed within 0.13 meV per atom in nine of ten, but about one magnetic run in fifty ended in another state."}, "notes": ["A learned potential took the relaxation's first steps, and DFT finished it. No distortion of lower symmetry was looked for, except any that an order of spins or orbitals brings, so the crystal may be unstable against one.", "The hull is built from a list of measured and predicted phases of these elements, in the same method. Most of those were relaxed by a learned potential and then loosely by DFT, which in a few left the potential's cell as it was.", "In our tests the cohesive energies of 22 transition metals missed by 0.4 eV per atom on average, and a compound carries its elements' errors in proportion.", "The states at the Fermi level are averaged over about 0.1 eV.", "The formation energy is relative to bcc Mo, fcc Cu and fcc Al.", "r²SCAN can give a metal moments that are too large, or that the real one lacks, and can choose the wrong order."], "values": {"formation_energy_eV_per_atom": -0.26, "energy_above_hull_meV_per_atom": 54, "cohesive_energy_eV_per_atom": 4.44, "band_gap_eV": 0.0, "states_at_fermi_level_per_eV_per_atom": 0.29, "unenhanced_sommerfeld_coefficient_mJ_per_K2_per_mol_of_atoms": 0.67, "density_g_per_cm3": 6.35, "volume_Å3_per_atom": 13.96, "magnetic_order": "antiferromagnetic", "kind_of_order_is_decided_in_this_method": true, "net_moment_μB_per_formula_unit": 0.0, "dimensions_of_bonding": 3, "is_polar": false, "nearest_neighbours_Å": {"Cu–Al": 2.65, "Mo–Al": 2.65}, "neighbours": {"Mo": "8 Al at 2.65 Å and 4 Cu at 2.83 Å [cuboctahedron]", "Cu": "8 Al at 2.65 Å and 4 Mo at 2.83 Å [cuboctahedron]", "Al": "4 Mo at 2.65 Å, 4 Cu at 2.65 Å and 4 Al at 2.83 Å [cuboctahedron]"}, "shortest_distances_of_other_pairs_Å": {"Mo–Mo": 3.49, "Cu–Cu": 3.49}, "lowest_mixture_of_other_formulas": [{"formula": "Mo2CuAl5", "space_group": "P-4m2", "share_of_atoms": 0.629, "formation_energy_eV_per_atom": -0.358, "structure_is_from": "our own calculations"}, {"formula": "Cu9Al4", "space_group": "P-43m", "share_of_atoms": 0.248, "formation_energy_eV_per_atom": -0.23, "structure_is_from": "the Materials Project"}, {"formula": "Mo3Al", "space_group": "Pm-3n", "share_of_atoms": 0.124, "formation_energy_eV_per_atom": -0.257, "structure_is_from": "the Materials Project"}], "energy_above_that_mixture_meV_per_atom": 54}, "structure": {"cell": {"a": 4.002, "c": 3.486}, "sites": [["Mo", "1a", 0, 0, 0], ["Cu", "1c", 0.5, 0.5, 0], ["Al", "2e", 0, 0.5, 0.5]], "relaxed_in": "r²SCAN", "before_relaxation": {"source": "a calculated one from the Alexandria database", "space_group": "P4/mmm", "cell": {"a": 4.016, "c": 3.531}, "sites": [["Mo", "1a", 0, 0, 0], ["Cu", "1c", 0.5, 0.5, 0], ["Al", "2e", 0, 0.5, 0.5]]}}, "notes_on_the_results": {"notes": ["Another structure of this formula, one from the Materials Project in space group I4/mmm, lies 141 meV per atom above the crystal.", "Its electrons could fill whole bands, but these overlap the next by at least 1.26 eV."]}, "run_times": {"relaxation_and_ground_state": ["The learned potential PET-MAD, first guess at the structure, which DFT may not use (4 atoms): 12 s on 4 vCPUs (AMD EPYC).", "r²SCAN single point, 14 runs: from 6 s (4 atoms, 588 k-points, light settings) to 21 s (16 atoms, 196 k-points, spin-polarised, light settings) on 4 vCPUs (Intel Xeon), summing to 2.4 min.", "r²SCAN single point, 4 runs (spin-polarised): from 11 s (16 atoms, 216 k-points, light settings) to 13 s (8 atoms, 1,944 k-points) on 16 vCPUs, summing to 50 s.", "r²SCAN relaxation (4 atoms, 686 k-points, spin-polarised, 6 steps): 31 s on 4 vCPUs (Intel Xeon).", "r²SCAN relaxation, 5 runs (spin-polarised): from 5 s (8 atoms, 384 k-points, 4 steps) to 24 s (16 atoms, 972 k-points, 4 steps) on 16 vCPUs, summing to 77 s.", "r²SCAN single point (8 atoms, 300 k-points, spin-polarised, light settings): 16 s on 4 vCPUs (Intel Xeon).", "r²SCAN single point with band energies (16 atoms, 972 k-points, bands at 123 k-points, spin-polarised): 21 s on 16 vCPUs (AMD EPYC).", "Together these used 53 vCPU-minutes."]}}